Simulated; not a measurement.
{"formula": "TiPd2CuAu", "space_group": "P2_1/m", "property": "Bader charges", "method": {"name": "r²SCAN, with Bader's analysis of the density", "program": "our DFT code", "known_error": "In our tests on over 100 crystals, our DFT code's and VASP's mean charges of an element differed by 0.01 e in the median, and by about 0.3 e at most, in perchlorates, where our DFT code's match a calculation with all the electrons."}, "notes": ["Sites are numbered by element in the order of the structure's list, and are given only where an element's atoms differ by 0.05 e or more.", "A Bader charge is not an oxidation state: in a salt it's usually smaller, and in an alloy it also counts how the atoms share the space.", "Our own script averages the atoms' charges, and gives any maximum of the density on a bond between two like atoms of a non-metal or metalloid to those atoms.", "Electrons between the atoms, as in an electride, count as an atom's unless the density has a maximum there.", "The values leave out spin–orbit coupling."], "values": {"mean_charges_e": {"Ti": 1.57, "Pd": -0.47, "Cu": 0.05, "Au": -0.67}, "charges_of_unlike_sites_e": {"Pd1": -0.52, "Pd2": -0.42}, "mean_basin_volumes_Å3": {"Ti": 9.7, "Pd": 16.3, "Cu": 12.5, "Au": 19.3}}, "structure": {"cell": {"a": 6.198, "b": 3.834, "c": 6.241, "beta": 90.9}, "sites": [["Ti", "2e", 0.2302, 0.25, 0.2517], ["Pd", "2e", 0.046, 0.25, 0.8561], ["Pd", "2e", 0.8482, 0.25, 0.4514], ["Cu", "2e", 0.6517, 0.25, 0.0515], ["Au", "2e", 0.4567, 0.25, 0.6735]], "relaxed_in": "r²SCAN", "starting_structure": "a calculated one from the Alexandria database"}, "ground_state": {"method": "r²SCAN", "program": "our DFT code", "energy_above_hull_meV_per_atom": 47, "magnetic_order": "none"}, "run_times": {"this_property": ["Our DFT code, r²SCAN single point with Bader charges (10 atoms, 576 k-points): 18 s on 16 vCPUs (AMD EPYC)."]}}